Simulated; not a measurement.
{"formula": "AgCdGaTe3", "space_group": "Cm", "property": "piezoelectric response", "method": {"name": "r²SCAN+rVV10, from the Berry phases and stresses of strained cells, the Born charges and the vibrations at Γ, at 0 K, with the response to a field in r²SCAN", "program": "dft", "known_error": "In our tests of r²SCAN on three crystals like wurtzite, d₃₃ was 2 to 20% from the measured one, and a soft crystal's coefficients, or those whose electrons' and atoms' parts largely cancel, can be much further off."}, "notes": ["The coefficients are the independent ones of one domain, in Voigt's notation, with x along a and y in the plane of a and b. e is for a held strain, and d for a free crystal.", "The values leave out spin–orbit coupling.", "The remaining notes are on the crystal's structure and ground state.", "The ground state's two gaps alone don't show whether spin–orbit coupling has inverted the bands.", "r²SCAN+rVV10 puts Cu's and Ag's filled d levels too high, so such a compound's gap is typically 0.6 to 1.1 eV too narrow, and can close.", "With spin–orbit coupling a gap in r²SCAN+rVV10 is usually too narrow, unless the bands are inverted, so it needn't be nearer the real one than the gap without."], "caution": "Some of these results are doubtful; see the notes after them.", "structure": {"cell": {"a": 14.825, "b": 4.427, "c": 6.43, "beta": 115.76}, "sites": [["Ag", "2a", 0, 0, 0], ["Cd", "2a", 0.3273, 0, 0.3238], ["Ga", "2a", 0.6592, 0, 0.6402], ["Te", "2a", 0.1593, 0, 0.8831], ["Te", "2a", 0.5006, 0, 0.2534], ["Te", "2a", 0.8247, 0, 0.59]], "relaxed_in": "r²SCAN+rVV10", "starting_structure": "a calculated one, made by putting other elements into a structure from the Materials Project or the Crystallography Open Database and relaxing it with the learned potential PET-OMat"}, "values": {"largest_longitudinal_e_C_per_m2": null, "largest_longitudinal_d_pC_per_N": null, "largest_shear_d_pC_per_N": null, "size_of_hydrostatic_d_pC_per_N": null, "largest_longitudinal_g_mV_m_per_N": null, "largest_thickness_coupling_k2_percent": null, "largest_shear_thickness_coupling_k2_percent": null, "largest_clamped_film_e31f_C_per_m2": null, "largest_harvesting_figure_GPa": null, "e_C_per_m2": null, "d_pC_per_N": null}, "ground_state": {"method": "r²SCAN+rVV10", "program": "dft", "energy_above_hull_meV_per_atom": 22, "magnetic_order": "none"}, "notes_on_the_results": {"notes": ["The numbers that follow are only as calculated, and are too unsure to count as results. In r²SCAN+rVV10 the least direct gap is only 0.30 eV, which is too small for us to rely on the response to a field.", "Piezoelectric stress coefficients, with x along a and y in the plane of a and b: e₁₁ = 0.12, e₁₂ = −0.06, e₁₃ = −0.02, e₁₅ = −0.01, e₂₄ = −0.05, e₂₆ = −0.02, e₃₁ = 0.00, e₃₂ = −0.01, e₃₃ = −0.03 and e₃₅ = −0.05 C/m².", "Elastic constants, with the atoms free and no field: C₁₁ = 75.6, C₁₂ = 30.5, C₁₃ = 36.1, C₂₂ = 67.0, C₂₃ = 36.9, C₃₃ = 67.7, C₄₄ = 17.9, C₅₅ = 17.0, C₆₆ = 10.6, C₁₅ = −2.3, C₂₅ = −5.1, C₃₅ = 6.4 and C₄₆ = −5.2 GPa.", "The longitudinal e is largest in size along a, at +0.12 C/m². Of that, −0.63 comes from the electrons with the atoms held, and +0.75 from the atoms' shifts.", "A plate's most nearly longitudinal thickness vibration has a coupling k² of up to 0.2%, with the plate's normal along a. Along it, the static permittivity with the cell held is 11.6, and the stiffness against stretching is 76 GPa. A shear thickness vibration's k² is up to 0.3%, with the normal along (x, y, z) = (0.82, 0.55, 0.18). Its motion is along (x, y, z) = (−0.44, 0.80, 0.41), with an e of 0.08 C/m² in size and a stiffness at zero field of 17.1 GPa. The static permittivity along that normal is 12.2.", "In a film that its substrate holds in the plane, the transverse coefficient e₃₁,f, which is the charge on its faces for a stretch in the plane, is up to 0.10 C/m² in size, with the film's normal along (x, y, z) = (1.00, 0.00, 0.07). With that normal, e₃₁,f is −0.10 C/m² for a stretch along (x, y, z) = (0.00, 1.00, 0.00), against −0.07 for one across that. Of the −0.10, +0.51 comes from the electrons with the atoms held, and −0.61 from the atoms' shifts. The harvesting figure e₃₁,f²/ε is up to 0.1 GPa, with the normal along (x, y, z) = (1.00, 0.00, 0.07), where the film's relative permittivity is 11.7.", "In size, the largest longitudinal d is 2.9 pC/N, along (x, y, z) = (0.38, 0.79, 0.48). The largest voltage coefficient g of a plate with electrodes on its faces, which is d over the free crystal's permittivity, both along its normal, is 25.4 mV m/N, along (x, y, z) = (0.39, 0.77, 0.51). The largest shear coefficient of any cut is 5.8 pC/N in size, with the field along b, and the shear in a plane that contains the field. The hydrostatic coefficient, which is the polarisation that an equal pressure on all sides gives, is 0.4 pC/N in size.", "The electrons' and the atoms' parts largely cancel, so e and the figures that follow from it are rough."]}, "run_times": {"this_property": ["r²SCAN+rVV10 finite-difference Γ-point phonons with their ground state (6 atoms, 192 k-points): 5.5 min on 4 vCPUs (Intel Xeon 6975P-C).", "r²SCAN DFPT permittivity and Born charges with their ground state (6 atoms, 192 k-points, further k-points of its own for the field's response): 4.8 min on 4 vCPUs (Intel Xeon 6975P-C).", "r²SCAN+rVV10 single point with Berry-phase polarisation, 9 runs (6 atoms, 700 k-points): 44 to 89 s each on 16 vCPUs (AMD EPYC), summing to 9.8 min.", "Together these used 3.3 vCPU-hours."]}}